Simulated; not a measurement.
{"formula": "Rh2IrPt", "space_group": "R-3m", "property": "optical response and colour of a metal", "method": {"name": "r²SCAN", "program": "dft", "known_error": "In our tests on 21 metals, its reflectance near 633 nm missed the measured one by 4 percentage points in the median, but by 19 to 28 in copper, TiN and AuAl₂, and in an earlier test by 38 in VN."}, "notes": ["The spectrum is that of independent particles, without local fields or spin–orbit coupling. The free electrons' damping isn't calculated, but taken as 0.1 eV. The transitions between bands are smeared by 0.1 eV, and their lifetimes, which would smooth peaks and dips, are left out.", "A reflectance is a flat surface's at normal incidence, and the colour is that of its mirror reflection in daylight. They and ε are means over polarisations. The film is free-standing and has that mean ε, and the sunlight is AM1.5G. The sphere is far smaller than the wavelength, and a value for a range is a mean over photon energy.", "The lowest plasmon is taken as the first energy at which ε₁ rises through zero with an ε₂ under 2, or under 5 if that zero is sharp."], "structure": {"cell": {"a": 2.719, "c": 26.698}, "sites": [["Rh", "6c", 0, 0, 0.2524], ["Ir", "3a", 0, 0, 0], ["Pt", "3b", 0, 0, 0.5]], "relaxed_in": "r²SCAN", "starting_structure": "a calculated one from the Alexandria database"}, "values": {"unscreened_plasma_energy_of_free_electrons_eV": 8.17, "least_unscreened_plasma_energy_over_polarisations_eV": 7.18, "polarisation_of_plasmon_and_onset": "across c", "lowest_plasmon_eV": null, "interband_onset_eV": null, "reflectance_percent": {"450 nm": 76, "550 nm": 80, "633 nm": 80, "650 nm": 80}, "permittivity_at_633_nm": {"ε1": -32, "ε2": 32}, "interband_ε2": {"0.5 eV": 222, "0.75 eV": 129, "1 eV": 71, "1.25 eV": 47, "1.5 eV": 39, "2 eV": 30, "3 eV": 15, "5 eV": 4.4}, "plasmonic_quality_−ε1/ε2_at_633_nm": 1.0, "colour_CIELAB": {"L*": 92, "a*": -1, "b*": 3, "C*": 3}, "sunlight_absorbed_by_an_opaque_piece_percent": 17, "daylight_through_a_10_nm_film_percent": 11, "width_of_hyperbolic_range_eV": 0.0, "absorption_of_a_small_sphere_in_water_um2_per_um3": {"400 to 700 nm": 7.2, "700 to 1350 nm": 1.4}, "mean_interband_ε2_from_800_to_2500_nm": 93}, "ground_state": {"method": "r²SCAN", "program": "dft", "energy_above_hull_meV_per_atom": 21, "magnetic_order": "none"}, "notes_on_the_results": {"notes": ["The free electrons' plasma energy is 8.17 eV (8.6 across c and 7.2 along c). The plasmon is given for light polarised across c, where the crystal conducts best. That polarisation's ε₁ first rises through zero at 8.44 eV, but with an ε₂ of 2.6 that is too damped to count as a plasmon. With such a loss a zero counts only if its width is under a fifth of its energy, and this one's width is 5.40 eV. That polarisation has no plasmon up to 24 eV.", "For light polarised across c, the ε₂ of the transitions between bands is already over 1 at 0.3 eV, the lowest energy that is looked at, so no onset is given.", "At 633 nm, depending on the polarisation, it reflects 79% across c and 82% along c, a contrast of 3 points.", "The absorption of a small sphere of it in water has no strong, clear peak between 0.5 and 5 eV, but rises to 79 μm² per μm³ by 5 eV. The sphere's plasmon needs ε₁ near −3.5 and a small ε₂.", "The remaining notes are on the crystal's structure and ground state.", "The crystal lies 21 meV per atom above another structure of this formula, one from our own calculations in space group P4/mmm."]}, "run_times": {"this_property": ["r²SCAN single point with independent-particle optics (4 atoms, 1,024 k-points, 77 bands, k·p interpolation between the k-points): 1.7 min on 4 vCPUs (Intel Xeon)."]}}